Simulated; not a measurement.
{"reaction": "BiH2(OH) → BiH + H2O", "what": "Reductive elimination of H–OH from dihydrido(hydroxo)bismuth, in the gas", "ligands": {"OH": "hydroxo"}, "about": "Each species is calculated as one uncharged molecule in vacuum, in its lowest form found, whatever its form in a real solid, liquid or vapour. Molecules are chosen to fill series, and some have never been made.", "series": ["Reductive elimination of H–OH from MH2(OH), in the gas", "Reductive elimination of H–X from BiH2X, in the gas"], "method": {"program": "The DFT code, in Gaussian basis sets, with all electrons and scalar relativity (X2C).", "structures": "Shapes, conformers and spins were searched with the learned potential OrbMol-v2. The lowest few of each spin were then relaxed in PBE0-D3(BJ), which also gave the harmonic vibrations. That used x2c-TZVPPall on C and H, and the energies' basis on other atoms.", "energies": "Single points on those structures, each with a search for lower electronic states, in x2c-TZVPPall (quadruple zeta from K on) with added diffuse functions, and with no counterpoise correction. Open shells are unrestricted, and so is a singlet where that lowers it. Each species has the spin that is lowest in ωB97M-V, which is the main method. ωB97M(2) is a double hybrid.", "CCSD(T)": "On restricted Hartree–Fock orbitals, in x2c-TZVPPall, plus MP2's change on going to x2c-QZVPPall with added diffuse functions. Hf to Hg instead have cc-pwCVTZ-PP and cc-pwCVQZ-PP, with core potentials. The valence is correlated, with any shells just under it, and the rest is frozen. It isn't extrapolated to a complete basis.", "thermal_terms": "An ideal gas at 1 bar, of rigid rotors with PBE0-D3(BJ)'s unscaled harmonic vibrations. The entropy of modes under about 100 cm⁻¹ is damped by Grimme's formula. Only one conformer counts, so entropies and free energies of floppy molecules are rough. All the methods share these terms, and the spin–orbit shift.", "charges_and_bond_orders": "Intrinsic charges and spin populations come from the DFT code's own form of intrinsic atomic orbitals, and bond orders are Wiberg–Mayer indices in similar orbitals.", "spin_orbit_coupling": "Its shift is that of self-consistent two-component PBE0, in a triple-zeta basis with spin–orbit core potentials on heavy atoms. A light degenerate radical has its first-order lowering instead, and a free F, Cl or Br atom has its hydride's shift plus that lowering (an atom's from the DFT code's built-in PBE atom)."}, "check_against_measurements": "This reaction counts as unchecked, as the check had too few cases like it. On 16 measured enthalpies of reductive elimination (of H2, CH4, SiH4 or a halogen, mostly from groups 13 and 14), ωB97M-V is off by a mean of 11 kJ/mol (3.7%), and passes the marks that were set beforehand.", "check_of_the_search": "Of 139 random reactions that were searched again, with 2.5 times the effort and other random starts, 0 of 263 species and 2 of 32 saddles came out over 4 kJ/mol lower. The largest fall in a barrier was 41 kJ/mol (13%). The reaction enthalpies moved by a mean of 0.1 kJ/mol (0.04%). That leaves out 1 whose repeat hadn't ended.", "doubts": ["BiH has a degenerate ground state, whose spin–orbit lowering (about 30 kJ/mol to first order) is treated only roughly, and may be missed in part or wholly. Every method shares that error."], "products_less_reactants": {"enthalpy_at_298_K_kJ_per_mol": {"ωB97M-V": -8.9, "PBE0-D3(BJ)": -7.1, "r²SCAN-D4": -3.6, "ωB97M(2)": -5.8, "CCSD(T)": -12.5}, "agreement": "The 5 values leave its sign open, as at least one is within 4 kJ/mol of zero. They span 9 kJ/mol, or 99% of ωB97M-V's.", "its_parts_kJ_per_mol": {"ωB97M-V electronic energy": 30.6, "spin–orbit shift": -46.2, "PBE0-D3(BJ) zero-point energy": 1.1, "heating to 298 K": 5.6}, "PBE0-D3(BJ)_entropy_at_298_K_J_per_mol_K": 118, "ωB97M-V_Gibbs_energy_at_1_bar_kJ_per_mol": {"298 K": -44, "500 K": -68, "700 K": -91}, "D3(BJ)_dispersion's_part_of_PBE0's_value_kJ_per_mol": 4.0}, "barrier": {"path": "One step, in the reactant's spin, in which a hydrogen moves from the centre to the ligand, which leaves. No other mechanism was searched, and one may be faster. No saddle in the product's spin was searched, nor the crossing to it, so the real rate may be higher or lower by powers of ten.", "search": "It's the lowest found in 16 tries with the learned potential OrbMol-v2, refined in PBE0-D3(BJ). It was followed downhill to both sides in PBE0-D3(BJ) too.", "check_against_measurements": "This reaction counts as unchecked, as the check had too few cases like it. A check on 9 measured activation energies (of β-hydride elimination from alkyls of B, Al and Ga, and of the decay of SiH4, Si2H6 and GeH4) missed its marks, as only 5 gave a saddle in PBE0. With ωB97M-V added for such saddles, 9 of the same cases give one, and ωB97M-V is off by a mean of 10 kJ/mol (6.3%), and most on Si2H6, whose saddle lies under its products. Its changes between like molecules are 83% off, and too few are clear for a verdict.", "notes": ["The saddle is a singlet, and leads to products of that spin or to their complex. Reaching the triplet product needs a change of spin, and a saddle in that spin may lie lower."], "from_the_separate_reactants_to_the_saddle_without_tunnelling": {"enthalpy_at_298_K_kJ_per_mol": {"ωB97M-V": 158.3, "PBE0-D3(BJ)": 149.8, "r²SCAN-D4": 145.7, "ωB97M(2)": 156.3, "CCSD(T)": 151.9}, "agreement": "The 5 values agree on its sign. They span 13 kJ/mol, or 8% of ωB97M-V's.", "its_parts_kJ_per_mol": {"ωB97M-V electronic energy": 183.9, "spin–orbit shift": -20.9, "PBE0-D3(BJ) zero-point energy": -4.1, "heating to 298 K": -0.6}, "PBE0-D3(BJ)_entropy_at_298_K_J_per_mol_K": 2, "ωB97M-V_Gibbs_energy_at_1_bar_kJ_per_mol": {"298 K": 158, "500 K": 158, "700 K": 158}, "D3(BJ)_dispersion's_part_of_PBE0's_value_kJ_per_mol": -0.1}, "saddle_in_PBE0-D3(BJ)": {"imaginary_wavenumber_cm⁻¹": 1446, "breaking": [{"bond": "Bi–H", "length_Å": 1.862, "order": 0.71}, {"bond": "Bi–O", "length_Å": 2.285, "order": 0.72}], "forming": [{"bond": "O–H", "length_Å": 1.428, "order": 0.26}], "moving_hydrogen's_intrinsic_charge_e": 0.17, "centre's_intrinsic_charge_e": 0.35, "atoms_Å": "Bi 0.000 0.000 0.000; H 0.823 0.708 1.513; H -1.312 -0.666 1.027; O 1.576 -0.503 1.576; H 1.156 -1.028 2.265"}}, "rates": {"method": "Transition-state theory for this one path, with no tunnelling or recrossing. It's capped where the step or its reverse would outrun the collisions of hard spheres 5 Å across. No saddle in the product's spin was searched, nor the crossing to it, so the real rate may be higher or lower by powers of ten. It's the forward rate alone, in the high-pressure limit, so a small molecule at a reactor's pressure can be far slower, and a surface far faster. The rates aren't checked against measurements, and an error of 10 kJ/mol changes one 8-fold at 300 °C. The methods share their entropies, whose error can be tenfold too, and isn't in the spread.", "200 °C": {"log10_of_the_rate_per_s": {"ωB97M-V": -4.4, "PBE0-D3(BJ)": -3.5, "r²SCAN-D4": -3.0, "ωB97M(2)": -4.2, "CCSD(T)": -3.7}, "spread_across_methods_in_powers_of_ten": 1.4, "in_ωB97M-V": {"set_by": "the saddle", "ΔH_kJ_per_mol": 157, "log10_of_the_prefactor_of_exp(−ΔH/RT)_per_s": 13.0}}, "300 °C": {"log10_of_the_rate_per_s": {"ωB97M-V": -1.3, "PBE0-D3(BJ)": -0.5, "r²SCAN-D4": -0.1, "ωB97M(2)": -1.1, "CCSD(T)": -0.7}, "spread_across_methods_in_powers_of_ten": 1.2, "in_ωB97M-V": {"set_by": "the saddle", "ΔH_kJ_per_mol": 157, "log10_of_the_prefactor_of_exp(−ΔH/RT)_per_s": 13.0}}, "400 °C": {"log10_of_the_rate_per_s": {"ωB97M-V": 0.9, "PBE0-D3(BJ)": 1.6, "r²SCAN-D4": 1.9, "ωB97M(2)": 1.1, "CCSD(T)": 1.4}, "spread_across_methods_in_powers_of_ten": 1.0, "in_ωB97M-V": {"set_by": "the saddle", "ΔH_kJ_per_mol": 156, "log10_of_the_prefactor_of_exp(−ΔH/RT)_per_s": 13.0}}}, "species": [{"species": "BiH2(OH)", "name": "dihydrido(hydroxo)bismuth", "formula": "H3BiO", "spin": "singlet", "starts_relaxed": {"by the learned potential": 24, "by DFT, until clearly higher": 4}, "in_PBE0-D3(BJ)": {"bonds_to_the_centre": [{"ligand": "H", "count": 2, "distances_Å": {"Bi–H": 1.801}, "bond_order": 0.95, "relaxed_force_constant_N_per_m": 188, "ligand's_intrinsic_charge_e": -0.13}, {"ligand": "OH", "count": 1, "distances_Å": {"Bi–O": 2.073}, "bond_order": 0.78, "relaxed_force_constant_N_per_m": 271, "ligand's_intrinsic_charge_e": -0.48}], "angles_degrees": {"H–Bi–H": [89], "H–Bi–O": [96]}, "centre's_charge_e": {"intrinsic": 0.74, "Bader": 1.21}, "dipole_moment_D": 1.77, "highest_filled_level_eV": -7.94, "orbital_gap_eV": 6.62, "zero_point_energy_kJ_per_mol": 66.4, "entropy_at_298_K_J_per_mol_K": 285, "strongest_harmonic_infrared_bands_[cm⁻¹,km/mol]": [[226, 98], [549, 110], [592, 33], [1789, 565], [3902, 65]], "atoms_Å": "Bi 0.000 0.000 0.000; H -0.002 1.415 1.114; H -1.517 -0.576 0.779; O 1.277 -1.163 1.145; H 1.030 -1.137 2.072"}}, {"species": "BiH", "name": "bismuth monohydride", "formula": "HBi", "spin": "triplet", "⟨S²⟩_in_ωB97M-V": 2.005, "spins_tried": ["singlet", "triplet"], "starts_relaxed": {"by the learned potential": 18, "by DFT, until clearly higher": 2}, "in_PBE0-D3(BJ)": {"bonds_to_the_centre": [{"ligand": "H", "count": 1, "distances_Å": {"Bi–H": 1.792}, "bond_order": 0.99, "relaxed_force_constant_N_per_m": 194, "ligand's_intrinsic_charge_e": -0.09}], "centre's_charge_e": {"intrinsic": 0.09, "Bader": 0.29}, "centre's_intrinsic_spin_population": 2.06, "dipole_moment_D": 0.66, "highest_filled_level_eV": -6.15, "orbital_gap_eV": 3.42, "zero_point_energy_kJ_per_mol": 10.8, "entropy_at_298_K_J_per_mol_K": 214, "strongest_harmonic_infrared_bands_[cm⁻¹,km/mol]": [[1811, 232]], "atoms_Å": "Bi 0.000 0.000 0.000; H -0.210 0.771 1.604"}}, {"species": "H2O", "name": "water", "formula": "H2O", "smiles": "O", "spin": "singlet"}], "run_times": ["search over shapes, conformers and spins, with the learned potential OrbMol-v2, 3 runs (2 to 5 atoms): 13 to 25 s each on 4 vCPUs (AMD EPYC).", "PBE0-D3(BJ) relaxations and vibrations, in the DFT code, 3 runs (2 to 5 atoms): 7 to 105 s each on 4 vCPUs (AMD EPYC).", "single points in four functionals, with PBE0's charges and bond orders, in the DFT code, 4 runs (2 to 5 atoms): 13 to 99 s each on 4 vCPUs (AMD EPYC).", "PBE0 single points without and with spin–orbit coupling, in the DFT code, 4 runs (2 to 5 atoms): 3 to 9 s each on 4 vCPUs (AMD EPYC).", "CCSD(T) in a triple-zeta basis, and MP2 in a quadruple-zeta one, in the DFT code, 2 runs (5 atoms): 17 s each on 8 vCPUs (AMD EPYC).", "CCSD(T) in a triple-zeta basis, and MP2 in a quadruple-zeta one, in the DFT code, 2 runs (2 to 3 atoms): 3 to 8 s each on 4 vCPUs (AMD EPYC).", "search for the saddle point, with the learned potential OrbMol-v2 (5 atoms): 77 s on 4 vCPUs (AMD EPYC).", "PBE0-D3(BJ) saddle search and vibrations, in the DFT code (5 atoms): 163 s on 4 vCPUs (AMD EPYC)."]}